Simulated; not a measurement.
{"formula": "Ru2AlSi", "space_group": "P4/mmm", "property": "electric field gradients and quadrupole couplings", "method": {"name": "r²SCAN", "program": "dft", "known_error": "In our tests on 74 crystals, 83 quadrupole couplings of various elements lay typically 10% from the measured ones, and within 25% four times in five, though small ones can be far off."}, "notes": ["The gradients are for atoms at rest. Vzz is the tensor's principal value of largest size. A coupling is the size of eQVzz/h, for the isotope's tabulated quadrupole moment Q (Stone, IAEA, INDC(NDS)-0833, 2021)."], "caution": "Some of these results are doubtful; see the notes after them.", "values": {"sites": {"Ru": {"Vzz_1e21_V_per_m2": -2.1, "asymmetry": 0.17, "isotope": "101Ru", "quadrupole_coupling_size_MHz": 23.4, "highest_NQR_line_MHz": 6.97}, "Al": {"Vzz_1e21_V_per_m2": -0.93, "asymmetry": 0.0, "Vzz_axis": "along c", "isotope": "27Al", "quadrupole_coupling_size_MHz": 3.29, "highest_NQR_line_MHz": 0.986}, "Si": {"Vzz_1e21_V_per_m2": 1.12, "asymmetry": 0.0}}}, "structure": {"cell": {"a": 4.15, "c": 2.938}, "sites": [["Ru", "2e", 0, 0.5, 0.5], ["Al", "1a", 0, 0, 0], ["Si", "1c", 0.5, 0.5, 0]], "relaxed_in": "r²SCAN", "starting_structure": "a calculated one from the Open Quantum Materials Database"}, "ground_state": {"method": "r²SCAN", "program": "dft", "energy_above_hull_meV_per_atom": 12, "magnetic_order": "none"}, "notes_on_the_results": {"notes": ["By Löwdin's projections, Al's p orbital along the axis of Vzz holds 0.75 electrons, and the two across it 0.70 each on average. These counts move charge from anions to cations, so they compare only between sites with like neighbours, and to about 0.03 electron. In our tests an imbalance of under 0.2 electron followed the gradient poorly.", "At Ru and Si, a coarser mesh of k-points may change the gradient by up to a quarter, or by 0.04 × 10²¹ V/m² where it is small.", "The remaining notes are on the crystal's structure and ground state.", "The crystal lies 12 meV per atom above another structure of this formula, one from OQMD in space group P4/mmm too but with its atoms arranged differently."]}, "run_times": {"this_property": ["r²SCAN single point with electric field gradients (4 atoms, 19,494 k-points): 7 s on 16 vCPUs (AMD EPYC).", "r²SCAN single point with electric field gradients (4 atoms, 7,448 k-points): 28 s on 4 vCPUs (Intel Xeon).", "r²SCAN single point (4 atoms, 4,096 k-points): 10 s on 4 vCPUs (AMD EPYC).", "Together these used 4.4 vCPU-minutes."]}}